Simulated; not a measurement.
{"material": "amorphous Si₇₄Y₂₆ oxide", "nominal_atomic_percent": {"O": 65.16, "Si": 25.78, "Y": 9.06}, "how_its_cells_were_made": "The learned potential PET-MAD-S 1.6 cooled 6 melts of about 100 atoms (starting temperature 3800 to 4400 K) at 83 to 96 K/ps, with its pressure corrected to DFT's, to 45% of their starting temperature, and then to 300 K in a few ps. VASP, in r²SCAN+rVV10 without spin, then relaxed each glass's atoms and volume at 0 K. Springs kept the hot anions from pairing. So fast a quench leaves more disorder than a real glass has, and the composition may really crystallise or unmix.", "cell": "Number 2 of 6. One cell's values scatter about the glass's.", "atoms_in_the_cell": {"O": 64, "Si": 26, "Y": 8}, "structure": {"method": "A learned potential's quench, last relaxed in r²SCAN+rVV10 by our DFT code.", "cubic_cell_side_angstrom": 11.265, "positions_angstrom": {"O": [[8.61, 9.25, 7.76], [6.94, 8.12, 9.29], [7.76, 4.19, 8.06], [0.54, 6.87, 3.72], [2.07, 9.92, 9.6], [5.98, 1.78, 0.73], [7.09, 3.54, 5.56], [1.58, 6.55, 6.11], [6.69, 10.75, 2.91], [10.7, 9.71, 6.25], [11.09, 2.32, 2.96], [4.27, 4.76, 4.54], [2.51, 0.58, 2.51], [8.19, 5.72, 1.86], [9.17, 0.07, 2.05], [8.01, 7.19, 5.59], [6.23, 9.07, 4.77], [0.13, 0.43, 4.6], [0.43, 4.18, 1.28], [11.08, 9.45, 3.53], [9.08, 3.27, 1.38], [6.06, 6.6, 3.94], [2.0, 6.22, 0.78], [0.49, 5.31, 9.93], [1.97, 8.68, 2.24], [9.86, 6.05, 8.31], [3.79, 8.12, 0.45], [8.0, 8.07, 3.04], [0.02, 10.37, 0.03], [3.88, 11.03, 8.05], [6.65, 3.72, 10.42], [5.15, 6.43, 10.22], [4.63, 9.09, 2.64], [1.99, 8.79, 4.82], [9.38, 7.74, 0.69], [2.86, 1.92, 4.84], [6.78, 7.61, 0.71], [6.58, 3.71, 2.35], [9.48, 2.49, 5.79], [8.91, 10.57, 4.54], [4.02, 7.26, 5.49], [8.41, 9.89, 10.19], [4.39, 11.02, 4.33], [2.63, 6.78, 9.6], [5.53, 1.49, 6.89], [9.42, 4.01, 9.95], [6.45, 10.69, 8.37], [4.83, 1.95, 3.19], [7.79, 6.0, 10.17], [9.93, 0.32, 8.1], [2.67, 8.75, 7.29], [10.9, 3.53, 7.95], [0.51, 7.86, 10.57], [8.77, 4.07, 3.8], [1.5, 4.5, 4.27], [4.06, 3.64, 1.37], [10.92, 9.29, 8.84], [4.34, 8.73, 9.28], [10.68, 5.12, 5.54], [5.29, 1.5, 9.5], [7.89, 1.53, 9.97], [10.96, 1.67, 0.54], [3.62, 6.7, 2.89], [7.83, 1.57, 3.86]], "Si": [[4.52, 6.29, 4.26], [7.49, 9.62, 8.91], [8.13, 4.2, 2.3], [8.15, 0.07, 3.3], [1.06, 8.39, 3.56], [6.59, 7.07, 10.48], [8.28, 2.83, 4.75], [1.4, 6.45, 10.62], [3.5, 8.12, 2.02], [10.5, 10.39, 4.79], [5.29, 0.58, 8.15], [0.73, 5.76, 4.94], [3.24, 9.63, 8.5], [8.15, 7.32, 1.61], [10.6, 4.73, 8.97], [10.04, 10.05, 7.68], [3.5, 0.98, 3.68], [6.44, 2.09, 10.47], [5.32, 2.81, 1.84], [7.86, 4.46, 9.65], [2.59, 7.82, 5.98], [5.47, 10.0, 3.68], [7.13, 7.75, 4.39], [3.93, 7.5, 10.23], [10.71, 2.98, 1.49], [0.65, 9.45, 10.16]], "Y": [[9.32, 0.33, 11.17], [4.99, 2.89, 5.34], [0.45, 2.63, 4.98], [9.11, 2.27, 7.99], [8.71, 5.38, 6.33], [0.43, 0.24, 2.17], [9.52, 7.69, 9.86], [2.33, 4.67, 2.16]]}}, "density": {"method": "The volume that VASP's r²SCAN+rVV10 gave after the learned potential's quench.", "known_error": "It was 4% from the measured density (root mean square) in 45 oxide glasses and dense films.", "g_per_cm3": 2.86}, "thermal_conductivity": {"method": "Calculated by the harmonic theory of Allen and Feldman, in r²SCAN+rVV10 without spin, by our plane-wave PAW DFT code. That relaxed the cell's atoms again at its volume, to 0.003 eV/Å, and found its force constants by perturbation theory, at 500 eV and Γ. They were interpolated to 4×4×4 wavevectors, with the long-ranged forces of the Born charges. A mode's diffusivity sums its couplings to the others by the heat flux, and we gave that sum's delta function a Gaussian's standard deviation of 1.4 meV, which is four spacings of the lower half of the modes. The modes have Bose–Einstein statistics, and the structure is frozen at every temperature. Anharmonicity, the long free paths of sound waves, any electrons' heat and a film's interfaces are left out.", "known_error": "It usually reads low, and it failed its check on films. For about 55 bulk oxide glasses at room temperature, it gave a median 0.8 of the measured value, and 0.65 to 1.1 for eight in ten. About a quarter of those were measured as diffusivities, which we multiplied by our own heat capacities. For 19 oxide and nitride films the median was 0.8 too, but that range was 0.5 to 1.6, and it predicted the changes between one laboratory's films no better than assuming none. In–Zn and In–Ga–Zn oxides read 0.45 to 0.75, and no oxide of Hf or Zr could be checked. Other temperatures are nearly unchecked, and the cold values can be much lower still, as Si₃N₄'s was at 100 K.", "at_300_k_w_per_m_k": 0.732, "along_x_y_and_z_at_300_k_w_per_m_k": [0.769, 0.765, 0.663], "by_temperature_w_per_m_k": {"100 K": 0.395, "150 K": 0.527, "200 K": 0.617, "250 K": 0.683, "300 K": 0.732, "400 K": 0.803, "500 K": 0.848, "600 K": 0.879}}, "dielectric_response": {"method": "Perturbation theory in r²SCAN+rVV10 by our DFT code, on a shifted 2×2×2 mesh, with the ions' part from the harmonic modes at Γ. One soft mode can dominate that part in a cell.", "known_error": "These weren't themselves checked against measurements. In 356 oxide cells both constants were a median 2% above those of a method in VASP, whose static constant erred by about 25% against measured oxides. That one was 1.6 to 1.8 times too high for five of nine films with much La or Zr, and only 0.4 to 0.6 of the four highest measured constants, those of Nb₂O₅, SrTa₂O₆, LaLuO₃ and a bismuth borate.", "electronic_dielectric_constant": 2.48, "static_dielectric_constant": 6.87, "mean_born_charges_e": {"O": -1.75, "Si": 3.22, "Y": 3.52}}, "run_times": ["r²SCAN+rVV10 relaxation, perturbation theory with a field and Allen–Feldman sums in our DFT code (98 atoms): 583 s on 16 vCPUs (AMD EPYC)."]}